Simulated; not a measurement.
{"formula": "Pd5CuAu6", "space_group": "Cmmm", "property": "electric field gradients and quadrupole couplings", "method": {"name": "r²SCAN", "program": "our DFT code", "known_error": "These runs use's own PAW data, which differ from the ground state's."}, "notes": ["The gradients are for atoms at rest. Vzz is the tensor's principal value of largest size. A coupling is the size of eQVzz/h, for the isotope's tabulated quadrupole moment Q (Stone, IAEA, INDC(NDS)-0833, 2021). A site's number counts its element's sites in the structure's order.", "Spin–orbit coupling is left out, which can move the gradients at and beside Au. In our tests it moved some heavy elements' by next to nothing, and Bi's in Bi₂Se₃ by over half."], "caution": "Some of these results are doubtful; see the notes after them.", "values": {"sites": {"Pd1": {"Vzz_1e21_V_per_m2": 1.21, "asymmetry": 0.38, "isotope": "105Pd", "quadrupole_coupling_size_MHz": 19.3, "highest_NQR_line_MHz": 5.65}, "Pd2": {"Vzz_1e21_V_per_m2": null}, "Pd3": {"Vzz_1e21_V_per_m2": null}, "Cu": {"Vzz_1e21_V_per_m2": -0.05, "asymmetry": 0.11, "isotope": "63Cu", "quadrupole_coupling_size_MHz": 0.262, "highest_NQR_line_MHz": 0.131}, "Au1": {"Vzz_1e21_V_per_m2": 3.66, "asymmetry": 0.87, "Vzz_axis": "along a", "isotope": "197Au", "quadrupole_coupling_size_MHz": 48.5, "highest_NQR_line_MHz": 27.1}, "Au2": {"Vzz_1e21_V_per_m2": 3.6, "asymmetry": 0.17, "Vzz_axis": "along its bonds to Cu and Pd", "isotope": "197Au", "quadrupole_coupling_size_MHz": 47.6, "highest_NQR_line_MHz": 23.9}}}, "structure": {"cell": {"a": 4.495, "b": 13.486, "c": 6.346}, "sites": [["Pd", "2a", 0, 0, 0], ["Pd", "4i", 0, 0.3326, 0], ["Pd", "4j", 0, 0.3301, 0.5], ["Cu", "2d", 0, 0, 0.5], ["Au", "4l", 0, 0.5, 0.2602], ["Au", "8n", 0, 0.1623, 0.2537]], "relaxed_in": "r²SCAN", "starting_structure": "a calculated one from the Alexandria database"}, "ground_state": {"method": "r²SCAN", "program": "our DFT code", "energy_above_hull_meV_per_atom": 26, "magnetic_order": "none"}, "notes_on_the_results": {"notes": ["In 10²¹ V/m², Vzz comes out as +0.11 (asymmetry 0.64) at Pd2 and +0.24 (asymmetry 0.21) at Pd3. That isn't given as a value, since it changes much with the k-points.", "At Au2, a coarser mesh of k-points changes the gradient by 6%.", "By Löwdin's projections in our DFT code, Au1's d orbitals hold 9.76 electrons, and dxy + dx²−y² − (dxz + dyz)/2 − dz² is −0.01, with z along the axis of Vzz; Au2's d orbitals hold 9.75 electrons, and dxy + dx²−y² − (dxz + dyz)/2 − dz² is −0.01, with z along the axis of Vzz. These counts move charge from anions to cations, so they compare only between sites with like neighbours, and to about 0.03 electron. A positive imbalance makes Vzz more positive, but uneven p orbitals, which aren't counted, often outweigh it.", "The gradient at Pd1 is what is left of large parts that cancel. In our repeats of gradients over 0.3 × 10²¹ V/m² that passed our other checks, our DFT code's and VASP's sizes differed by over a quarter at 3 of 36 sites of Pd.", "The gradient at Au1 and Au2 is less sure than the known error says. Those of linear gold(I) were 11 to 38% too small, and those of square-planar gold(III) up to 1.9 mm/s off, most of all where the measured one is near zero.", "At Pd1 and Cu, a coarser mesh of k-points may change the gradient by up to a quarter, or by 0.04 × 10²¹ V/m² where it is small.", "Where the asymmetry is near 1, Vzz's sign and axis say little.", "The remaining notes are on the crystal's structure and ground state.", "Another structure of this formula, one from Alexandria in space group Immm, lies 9 meV per atom below the crystal."]}, "run_times": {"this_property": ["Our DFT code, r²SCAN single point with electric field gradients (12 atoms, 960 k-points): 82 s on 4 vCPUs (Intel Xeon).", "Our DFT code, r²SCAN single point with electric field gradients on a coarser k-mesh as a check (12 atoms, 480 k-points): 64 s on 4 vCPUs (Intel Xeon).", "Our DFT code, r²SCAN single point (12 atoms, 480 k-points): 33 s on 16 vCPUs (Intel Xeon).", "Together these used 19 vCPU-minutes."]}}